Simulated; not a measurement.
{"formula": "Ba2Cu2IrO6", "space_group": "R-3m", "property": "dielectric response", "method": {"name": "PBEsol+U (U = 2.5 eV on Ir) perturbation theory, at 0 K", "program": "dft", "known_error": "In our tests of PBEsol on magnetic insulators, nearly all with a U, the electronic permittivity was typically 17% above the measured one (17 crystals, whose mean errors ran from 5 to 40%), and the static one typically 15% off, mostly too high, and at worst by about 43% (19, many measured at room temperature), but no tested crystal had a moment on a 4d or 5d metal."}, "notes": ["HSE06, or a U, can also open a gap in a crystal that is really a metal, and an insulator's response then doesn't apply to it.", "The remaining notes are on the crystal's structure and ground state.", "r²SCAN binds monovalent Cu in oxides too weakly against divalent Cu and the metal, by about 0.1 eV for each Cu atom in our test against measurement. So it makes Cu₂O unstable against CuO and Cu, though the real one is stable.", "Without a U, r²SCAN can turn an insulating oxide or halide with moments into a metal.", "The magnetic orders were compared without spin–orbit coupling, which is strong on Ir, and can change which is lowest.", "r²SCAN can give a metal moments that are too large, or that the real one lacks, and can choose the wrong order."], "caution": "Some of these results are doubtful; see the notes after them.", "structure": {"cell": {"a": 5.878, "c": 15.642}, "sites": [["Ba", "6c", 0, 0, 0.2236], ["Cu", "6c", 0, 0, 0.4146], ["Ir", "3a", 0, 0, 0], ["O", "18h", 0.1507, 0.8493, 0.0788]], "relaxed_in": "r²SCAN", "starting_structure": "a calculated one from the Alexandria database"}, "values": {"static_permittivity": null, "electronic_permittivity": null, "ionic_permittivity": null, "refractive_index": null, "principal_refractive_indices": null, "birefringence": null, "reflectance_below_the_gap": null, "electronic_polarisability_Å3_per_formula_unit": null, "static_permittivity_tensor": null, "electronic_permittivity_tensor": null, "born_charges_e": null, "infrared_active_frequencies_cm-1": null, "permittivity_that_each_adds": null, "other_optical_frequencies_cm-1": null, "highest_polar_longitudinal_frequency_cm-1": null}, "ground_state": {"method": "r²SCAN", "program": "dft", "energy_above_hull_meV_per_atom": 68, "magnetic_order": "antiferromagnetic"}, "notes_on_the_results": {"notes": ["No permittivity is given. In r²SCAN the gap is under 0.3 eV, so the crystal was relaxed again in PBEsol+U, with a U of 2.5 eV on Ir. These results are for that crystal, and the structure that is given is the one from which it began. The new cell is 2.0% smaller. In PBEsol+U the crystal has no gap, so it screens a steady field completely.", "The crystal has no gap in r²SCAN, and a separate run found one of 0.61 eV in HSE06. That gap is without spin–orbit coupling, which could narrow or close it.", "The remaining notes are on the crystal's structure and ground state.", "A non-collinear magnetic order, of which none was calculated, is likely to be lower.", "In its magnetic order, a distortion shifts atoms by up to 0.01 Å, which is averaged out in the structure that is given."]}, "run_times": {"this_property": ["PBEsol+U single point, 8 runs (22 atoms, spin-polarised): from 11 s (24 k-points, light settings) to 32 s (30 k-points) on 4 vCPUs (Intel Xeon), summing to 2.9 min.", "PBEsol+U single point (22 atoms, 288 k-points, spin-polarised): 14 s on 16 vCPUs (AMD EPYC).", "PBEsol+U search for the lowest filling of the orbitals, 2 runs (22 atoms, 15 k-points, spin-polarised, light settings): 34 s to 2.7 min each on 4 vCPUs (Intel Xeon).", "PBEsol+U relaxation (22 atoms, 144 k-points, spin-polarised, 8 steps): 2.3 min on 16 vCPUs (Intel Xeon).", "PBEsol+U single point with band energies (22 atoms, 288 k-points, bands at 232 k-points, spin-polarised): 1.9 min on 16 vCPUs (Intel Xeon).", "Together these used 95 vCPU-minutes."]}}